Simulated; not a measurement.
{"formula": "Bi6HfO8(PO4)2", "space_group": "C2", "property": "point defect", "of": {"defect": "Cl on O's site", "site": ["O", "4c", 0.1383, 0.4644, 0.4144]}, "method": {"name": "r²SCAN supercell at one k-point, searched from several starting structures in PBEsol, corrected for its size, and set against HSE06's band edges", "program": "VASP 6.6.1, with our DFT code for the band edges and the permittivity, and pydefect 0.10.1 for the correction"}, "notes": ["Only the nearest neighbours are listed, so longer bonds may be left out. In such a compound of Bi, HSE06's gap may be too wide as well as too narrow, and the levels' depths err with it. The edges' error also passes into the formation energies of charged states, and of those with a shallow or localised carrier.", "The remaining notes are on the crystal's structure and ground state.", "With spin–orbit coupling a gap in r²SCAN is usually too narrow, so it needn't be nearer the real one than the gap without."], "caution": "Some of these results are doubtful; see the notes after them.", "structure": {"cell": {"a": 15.581, "b": 5.458, "c": 11.429, "beta": 132.78}, "sites": [["Bi", "4c", 0.0089, 0, 0.3503], ["Bi", "4c", 0.1654, 0.4974, 0.6786], ["Bi", "4c", 0.1799, 0.5556, 0.0174], ["Hf", "2a", 0, 0.9827, 0], ["P", "4c", 0.1326, 0.4794, 0.2774], ["O", "2b", 0, 0.2493, 0.5], ["O", "2b", 0, 0.7638, 0.5], ["O", "4c", 0.0507, 0.6972, 0.166], ["O", "4c", 0.0683, 0.2427, 0.172], ["O", "4c", 0.1383, 0.4644, 0.4144], ["O", "4c", 0.1465, 0.7367, 0.8189], ["O", "4c", 0.1474, 0.2304, 0.8142], ["O", "4c", 0.1529, 0.9294, 0.058], ["O", "4c", 0.2486, 0.5017, 0.318]], "relaxed_in": "r²SCAN", "starting_structure": "a guess, made by putting other elements into another crystal's structure, and relaxing or resizing it with learned potentials"}, "values": {"host_band_gap_eV": 4.11, "stable_charges": [1, -1], "transition_levels": [{"charges": "+1/-1", "above_valence_band_eV": 3.39, "below_conduction_band_eV": 0.72}], "formation_energy_with_fermi_level_at_valence_band_top_eV": {"+1": 0.12, "0": 4.22, "-1": 6.9}, "formation_energy_with_fermi_level_in_mid_gap_eV": 2.18, "growth_for_these_energies": {"favours_the_defect": "most", "chemical_potentials_from_elements_at_0_K_eV": {"Cl": -2.27, "O": -2.25}, "in_equilibrium_with": ["elemental Bi", "solid HfO₂ from the Materials Project", "solid BiPO₄ from the Materials Project", "solid Bi₉O₁₀(PO₄)₂Cl"]}}, "ground_state": {"method": "r²SCAN", "program": "our DFT code", "energy_above_hull_meV_per_atom": 0, "magnetic_order": "none"}, "notes_on_the_results": {"notes": ["Charges from +1 to −1 were calculated, in a supercell of 75 atoms whose images lie 11.3 Å apart. There, at one mean-value k-point, away from Γ, VASP relaxed 13 defect structures with PBEsol, and then, with r²SCAN, the best at each charge that the defect held. A relaxation stops, often at its first step in the second functional, once it is predicted to gain under 4 meV more in the first or 8 meV in the second, and that gain is counted. One that runs out of steps may have up to 50 meV left. The size correction (after Kumagai and Oba) uses a static permittivity of 19 to 47 by axis. Of three sites it is on the one that is lowest at a charge of +1, by 0.32 and 0.76 eV in PBEsol. Its other charges were started only there, and on another site its levels may differ. Of the nine sites that O has, only three were calculated.", "Aligned by the mean electrostatic potential, HSE06's valence-band top lies 0.53 eV below r²SCAN's, and its conduction-band bottom 0.22 eV above r²SCAN's, whose gap is 3.36 eV with the supercell's settings. These values leave out spin–orbit coupling, which narrows the ground state's gap by 0.35 eV. Unless it is said below, a deep level stays put while those edges move, so its depth changes by that edge's shift.", "The level (+1/−1) takes more than one electron at once (negative U), and there the charge 0 lies 0.71 eV higher.", "At a charge of +1, it has 1 P at 2.01 Å, where O had 1 P at 1.51 Å, and lies 0.6 Å off the site. At a charge of −1, it has 2 Bi at 2.62 to 3.17 Å, 3 O at 2.81 to 2.88 Å and 1 P at 2.89 Å, where O had 1 P at 1.51 Å, 3 O at 2.50 to 2.60 Å and 2 Bi at 2.76 to 3.00 Å, and lies 0.5 Å off the site, and one P atom has moved 1.1 Å away from the defect's site.", "Cl₂ and O₂ are taken as no richer than at 1000 K and 1 bar, and all else is at 0 K. The supercell's shape and volume were held, and the strain around this Cl reaches its images, so the formation energies may be too high or too low.", "The remaining notes are on the crystal's structure and ground state.", "Without spin–orbit coupling, a wide gap in r²SCAN of an oxide of Bi is typically within about 10% of the measured edge of absorption."], "on_the_method": {"known_error": "Twenty donors' levels were 0.15 eV from measured ones on average, but the seven deeper than 0.1 eV were 0.4 off and the worst 1.4; formation energies were 0.5 eV off for Schottky and Frenkel pairs, nearly all in halides, and a like calculation of neutral oxygen vacancies was 0.8 eV off."}}, "run_times": {"this_property": ["Our DFT code, r²SCAN single point (25 atoms, 24 k-points): 18 s on 4 vCPUs (AMD EPYC).", "Our DFT code, HSE06 single point with band energies (25 atoms, 24 k-points, bands at 1 k-point): 2.7 min on 16 vCPUs (AMD EPYC).", "Our DFT code, r²SCAN single point with band energies (25 atoms, 72 k-points, bands at 4 k-points): 15 s on 16 vCPUs (AMD EPYC).", "Our DFT code, r²SCAN DFPT Γ-point phonons, permittivity and Born charges with their ground state (25 atoms, 24 k-points, further k-points of its own for the field's response): 1.8 min on 16 vCPUs (AMD EPYC).", "Our DFT code, r²SCAN DFPT Γ-point phonons with their ground state (25 atoms, 120 k-points): 4.3 min on 16 vCPUs (AMD EPYC).", "pydefect, finite-size charge corrections, 16 runs: 2 to 3 s each on 4 vCPUs, summing to 38 s.", "Its runs, timed or not, include those on the perfect crystal, and any on an element, but not those behind its hull of competing phases."]}}